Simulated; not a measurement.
{"film": "amorphous In–Zn oxide (In:Zn = 1:5)", "defect": "one H in an oxygen vacancy", "method": "Plane-wave PAW DFT in VASP 6.6.1, with the potentials In_d, Ga_d_GW, Zn, O and H, at 450 eV, in a periodic amorphous cell of about 72 metal atoms, made self-consistent at the one k-point (¼, ¼, ¼). Each run begins with a rough one in PBEsol, which in a charged cell gives a BRMIX warning, as it starts from neutral atoms. Every run is a single point at a structure that r²SCAN relaxed in our DFT code, in a cell that a learned potential had quenched. A defect's structure is a minimum from a search about one site. It needn't be the lowest there, nor its charge the stable one. The cell has one defect for about 100 O, and a uniform background cancels any charge. Its O are matched to the perfect film's by the least movement, which also names any vacant site, and a distance from the defect is from the nearest of that site and its H. r²SCAN and LAK are meta-GGAs, and HSE06 is a screened hybrid. A shift is a core electron's binding energy, as XPS sees it, less its element's mean in the perfect cell. An initial-state shift has no hole, and is that of the depth of r²SCAN's 1s level, for the metals too. A shift with the hole comes from the cost in total energy of taking an electron from one atom's O 1s, In 3d, Ga 2p or Zn 2p shell and out of the cell, while the valence electrons relax, without spin, and the atoms and the other core electrons are held. That cost less the 1s level's depth is set against its mean over eight O, or two atoms of that metal, drawn at random from the perfect cell, and the difference is added to the initial-state shift. A defect's cell is aligned with the perfect one on the levels of the half of the atoms that lie furthest from the defect. The atoms described are any hydroxyl's O, the nearest metal to any H on metal and, where electrons are trapped, the nearby metal or pair of metals whose spheres gain most s electrons in r²SCAN. Beside an H, those must also match the metals that hold the electrons in our DFT code. If that leaves no O or no metal, the most changed one is added, which is that within 4 Å whose 1s level the defect moves most, up or down. In, Ga and Zn count as bonded to O within 2.65, 2.35 and 2.5 Å, and to H within 2.45, 2.2 and 2.25, and H to O within 1.3.", "film's_making": "The film is modelled by 6 cubic, periodic and stoichiometric cells of 150 atoms, with no surface and no hydrogen of their own. A learned potential cooled each from a melt, at 30 K/ps from 1,900 to 700 K, at no pressure. Most compositions were cooled more slowly, but those like this one then tend to crystallise. 2 more of this film's cells were dropped for beginning to crystallise. r²SCAN relaxed the cells to zero pressure, though a cube keeps a shear stress of about 1 GPa, and aged them: it put a vacancy (neutral, and +2) or a proton at each O, or a hydride beside each metal atom, relaxed, undid that and relaxed again, and kept any form that was over 0.04 eV lower with no O–O or metal–metal bond. A wider search can still find lower ones. A sputtered or ALD film isn't made so, and its structure may differ.", "known_errors": "An initial-state shift can have the wrong sign beside a defect: in our first 450 or so defects, r²SCAN's hole added 0.4 to 1.0 eV at a hydroxyl, and took 0.3 to 1.0 eV from a metal with trapped electrons, 0.2 ± 0.1 from a hydride's metal and 0.1 ± 0.2 from an O beside a vacancy. Beside a charged defect that was alone, with no free carriers, the shifts would be roughly 0.2 eV higher for each positive charge and lower for each negative one, which can be 100% of them, and that isn't added. The few drawn atoms leave the zero of the shifts with a hole unsure by about 0.04 eV, or 8% of a shift of 0.5 eV. In five defects' cells, a cutoff of 600 eV or four k-points moved r²SCAN's shifts by at most 0.01 eV, or 2% of their mean size. Between gases, such shifts were within about 5% of those of PySCF with all electrons, though each metal had only two or three gases. No larger cell was tried, and no second code has repeated a film.", "lab_check": "Against hydroxyls' measured O 1s shifts in eight crystalline hydroxides and oxyhydroxides, r²SCAN's were 14% (0.16 eV) off on average, mostly too small, which passes our bar of 25%. LAK's and HSE06's were 12% off. In amorphous InGaZnO₄, ZnGa₂O₄ and ZnAl₂O₄, seven separations of O 1s from a metal's line, less the same in that metal's own oxide, were 92% (0.23 eV) off in r²SCAN, which misses that bar, though the sources themselves scatter by 0.1 to 0.3 eV. The shifts of metal–metal bonds in GaSe and InSe had the right sign and were 33% too small, but are too few for a test. No shift at a vacancy or a hydride was checked.", "series": "XPS shifts: single H atoms in oxygen vacancies in amorphous In–Zn oxide (In:Zn = 1:5)", "cell": {"name": "cell 3, site 78", "atoms_with_no_defect": "In12 Zn60 O78", "side_Å": 12.24, "film's_density_g/cm³": 5.92}, "charge": "−1", "hydrogen_is": "H on metal", "metals_about_the_vacant_site_in_the_perfect_film": "InZn3", "atoms_within_4_Å_of_the_defect_or_described_below,_by_their_numbers_in_this_cell,_xyz_in_Å": "the vacant site: 2.74 -1.97 -0.90; H 149: 0.00 0.00 0.00; Zn 27: -0.33 -0.08 -1.55; In 7: 3.28 -0.62 -0.12; Zn 54: 0.54 -0.03 1.82; Zn 29: 2.24 -2.73 0.77; O 131: 2.11 0.90 0.85; Zn 45: 3.78 -3.15 -2.95; Zn 18: 0.68 -3.31 -1.84; O 137: -1.58 -0.06 2.12; O 81: 1.51 -4.25 -0.33; Zn 12: -2.68 0.09 0.46; O 91: -2.34 0.25 -1.44; Zn 62: 1.17 2.48 0.33; O 77: 0.78 -2.09 1.85; O 113: 4.75 -3.96 -1.55; O 86: 0.39 -1.52 -2.65; Zn 39: 3.40 -4.80 -0.20; Zn 35: -0.91 -2.62 1.18; O 94: 1.99 -3.73 -3.26; Zn 44: 2.02 -0.83 -3.63; O 141: -2.37 -1.98 0.12; O 111: -0.20 1.30 -2.99; O 84: 3.63 -3.94 1.58; O 122: 4.07 -1.57 -3.90; O 82: 4.64 0.85 -0.79; O 80: 4.41 -0.18 1.69; O 128: 0.11 3.14 1.87; Zn 19: -2.03 1.83 -2.52; O 103: -2.77 2.65 0.39; O 118: 1.17 3.42 -1.35; O 88: 1.38 0.36 3.59; O 115: 2.65 0.97 -3.50; Zn 37: -2.38 -2.74 -1.63", "about_this_form": ["Its H is bonded as at charge +1, and metals nearby trap the two further electrons. Except in Ga-rich films with no In, such forms nearly always lie over their site's form at +1 in HSE06, even with the Fermi level at the conduction edge.", "The film doesn't go back once this defect is undone, so its changes include a lasting rearrangement."], "atoms": [{"line": "O 1s of atom 131", "is": "the most changed O within 4 Å", "neighbours_(and_how_many_O_each_metal_has)": "Zn at 1.90 Å (4 O), Zn at 2.06 Å (4 O), In at 2.15 Å (3 O), In at 2.42 Å (6 O)", "from_the_defect_Å": 2.44, "in_the_perfect_film": "Zn at 1.98 Å (4 O), Zn at 2.01 Å (4 O), Zn at 2.01 Å (4 O), In at 2.17 Å (5 O)", "moved_from_there_Å": 1.51, "initial-state_shift_in_r²SCAN_eV": -0.5, "of_which_the_change_from_the_perfect_film_eV": -1.25, "shift_with_the_hole_eV": {"r²SCAN": -0.73, "LAK": -0.74, "HSE06": -0.76}}, {"line": "Zn 2p of atom 27", "is": "the nearest metal to an H on metal", "neighbours": "O at 1.96, 2.00 and 2.04 Å; H at 1.59 Å; nearest metal Zn at 2.72 Å", "from_the_defect_Å": 1.59, "in_the_perfect_film": "O at 1.93, 2.00, 2.01 and 2.03 Å; nearest metal Zn at 2.74 Å", "moved_from_there_Å": 0.11, "initial-state_shift_in_r²SCAN_eV": 0.46, "of_which_the_change_from_the_perfect_film_eV": 0.4, "shift_with_the_hole_eV": {"r²SCAN": 0.08, "LAK": 0.06, "HSE06": 0.07}}, {"line": "In 3d of atom 7", "is": "a metal with a share of the trapped electrons", "neighbours": "O at 2.11, 2.15 and 2.17 Å; nearest metal Zn at 2.52 Å", "from_the_defect_Å": 1.65, "in_the_perfect_film": "O at 2.02, 2.11, 2.17, 2.24 and 2.25 Å; nearest metal Zn at 3.02 Å", "moved_from_there_Å": 0.76, "s_electrons_gained_in_r²SCAN": 0.22, "initial-state_shift_in_r²SCAN_eV": 0.2, "of_which_the_change_from_the_perfect_film_eV": -0.01, "shift_with_the_hole_eV": {"r²SCAN": -0.29, "LAK": -0.32, "HSE06": -0.26}}, {"line": "Zn 2p of atom 29", "is": "a metal with a share of the trapped electrons", "neighbours": "O at 1.92, 2.01 and 2.01 Å; nearest metal In at 2.52 Å", "from_the_defect_Å": 1.91, "in_the_perfect_film": "O at 1.92, 1.93, 1.99 and 2.08 Å; nearest metal Zn at 2.57 Å", "moved_from_there_Å": 0.06, "s_electrons_gained_in_r²SCAN": 0.06, "initial-state_shift_in_r²SCAN_eV": 0.94, "of_which_the_change_from_the_perfect_film_eV": 0.76, "shift_with_the_hole_eV": {"r²SCAN": 0.4, "LAK": 0.36, "HSE06": 0.39}}], "other_atoms_within_4_Å": {"columns": "the atom (and its neighbours), its distance from the defect in Å, its initial-state shift in r²SCAN, and the change in that from the perfect film, in eV", "rows": ["Zn 54 (4 O and 1 H, was 4 O) 1.89 0.16 0.04", "Zn 45 (3 O, was 4 O) 2.58 0.79 0.88", "Zn 18 (4 O) 2.63 0.34 0.40", "O 137 (Zn4) 2.64 0.03 -0.17", "O 81 (Zn4) 2.65 0.49 0.46", "Zn 12 (4 O, was 5 O) 2.72 -0.25 -0.22", "O 91 (Zn4) 2.76 -0.29 -0.23", "Zn 62 (4 O) 2.76 0.05 -0.07", "O 77 (Zn4) 2.89 0.50 -0.08", "O 113 (InZn3) 2.90 0.72 0.29", "O 86 (Zn4) 2.96 0.41 0.33", "Zn 39 (4 O) 2.98 0.47 0.08", "Zn 35 (3 O) 3.02 0.78 0.00", "O 94 (Zn4) 3.03 0.22 0.37", "Zn 44 (4 O) 3.04 0.51 0.03", "O 141 (Zn4) 3.09 0.16 0.00", "O 111 (Zn4) 3.27 -0.22 0.11", "O 84 (Zn4) 3.29 0.35 -0.01", "O 122 (Zn4) 3.30 0.18 0.31", "O 82 (In2Zn2) 3.40 0.12 0.11", "O 80 (In3Zn) 3.56 -0.23 -0.38", "O 128 (InZn3) 3.66 -0.20 -0.10", "Zn 19 (4 O) 3.71 -0.09 0.02", "O 103 (Zn3, was Zn4) 3.85 -0.69 -0.07", "O 118 (Zn4) 3.86 0.20 0.16", "O 88 (In3Zn) 3.86 -0.08 -0.19", "O 115 (Zn4, was InZn3) 3.93 0.03 -0.22", "Zn 37 (4 O) 3.98 0.74 0.17"]}, "initial-state_shifts_in_r²SCAN_of_the_cell's_77_O": {"mean_change_from_the_perfect_film_of_the_19_within_4_Å_eV": -0.03, "greatest_eV": {"here": 0.72, "at_the_same_sites_in_the_perfect_film": 0.75}, "number_over_+0.8_eV": {"here": 0, "at_the_same_sites_in_the_perfect_film": 0}}, "rough_addition_to_the_shifts_beside_the_defect_if_it_were_alone,_with_no_background_or_free_carriers,_as_a_point_charge_in_the_film's_calculated_static_permittivity_eV": -0.23, "mean_seconds_for_one_hole_on_16_vCPUs,_with_the_last_two_starting_from_r²SCAN's_orbitals": {"the start in PBEsol": 179, "r²SCAN": 282, "LAK": 334, "HSE06": 2050}, "run_times": ["r²SCAN ground state, with core levels and field gradients, in VASP, 2 runs (150 atoms): 383 to 534 s each on 16 vCPUs (AMD EPYC).", "single points with a core hole in r²SCAN, then LAK, then HSE06, in VASP, 4 runs (150 atoms): 2,235 to 3,691 s each on 16 vCPUs (AMD EPYC, Intel Xeon).", "LAK ground state, with core levels and field gradients, in VASP (150 atoms): 620 s on 16 vCPUs (Intel Xeon).", "HSE06 ground state, with core levels and field gradients, in VASP (150 atoms): 2,140 s on 16 vCPUs (AMD EPYC)."]}